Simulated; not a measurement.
{"series": "Zn in place of Ga at the dislocations of GaN", "what_changes": "the dislocation", "about": "These values are gathered from the members' own records, and the series may have further members that aren't given here. A pair of members is compared in the methods that have both. The methods disagree on it if two put it in opposite orders, each by more than any stated margin, and it's otherwise too close to tell if one is within that margin. Signs are counted likewise. A percentage is null where the mean size is within the margin. Agreement between methods doesn't show that they're right.", "quantities": [{"quantity": "the binding energy at the best place found, with the Fermi level at mid-gap unless a note says otherwise, in eV (positive for attraction)", "methods_and_checks": ["Plane-wave PAW DFT, on periodic arrays of dislocations 1 to 4 nm apart. r²SCAN relaxed the structures, and the other methods are single points. This kind of calculation missed its small check against measurements. In Si, r²SCAN binds neutral O 44% and neutral B 90% more strongly than measured, and neutral Au 53% more weakly, though measurements average over sites. A weaker check of sites, mostly against images of nitride alloys, passed with 9 of 10: in eight cases in GaN, AlN and diamond (four from one experiment) r²SCAN puts the solute on the observed side of the core, as its size alone would, and in GaN it picks the dislocation that gathers more Al, but not the one that gathers more Mg. Binding energies in other hosts, and the charge levels, are unchecked."], "members": [{"member": "perfect basal screw dislocation (shuffle set)", "note": "Its charge is −1 at the core and −1 in the perfect crystal.", "r²SCAN": 0.51, "HSE06": 0.52, "dielectric-dependent r²SCAN hybrid": 0.54}, {"member": "threading edge (a-type) dislocation (5/7 ring)", "note": "Its charge is +1 at the core and −1 in the perfect crystal. Its Fermi level is 51% of the way up the gap.", "r²SCAN": 1.07, "HSE06": 1.35, "dielectric-dependent r²SCAN hybrid": 1.22}, {"member": "threading edge (a-type) dislocation (8 ring)", "note": "Its charge is −1 at the core and −1 in the perfect crystal. Its record lists doubts.", "r²SCAN": 0.82, "HSE06": 0.87, "dielectric-dependent r²SCAN hybrid": 0.9}, {"member": "threading screw (c-type) dislocation", "note": "Its charge is +1 at the core and −1 in the perfect crystal.", "r²SCAN": 1.06, "HSE06": 1.17, "dielectric-dependent r²SCAN hybrid": 1.06}, {"member": "threading mixed (a+c) dislocation", "note": "Its charge is −1 at the core and −1 in the perfect crystal. Its record lists doubts.", "r²SCAN": 0.79, "HSE06": 0.78, "dielectric-dependent r²SCAN hybrid": 0.78}], "agreement": {"margin": 0.03, "all methods": {"on_each_member's_sign": {"agree": 5, "disagree": 0}, "on_each_pair's_order": {"agree": 8, "disagree": 0, "too_close_to_tell": 2}}, "HSE06 against r²SCAN": {"on_each_member's_sign": {"agree": 5, "disagree": 0}, "on_each_pair's_order": {"agree": 8, "disagree": 0, "too_close_to_tell": 2}, "mean_difference": 0.088, "mean_absolute_difference_as_percent_of_the_mean_size": 10.8, "mean_absolute_difference_in_changes_between_members_as_percent_of_their_mean_size": 48.9}, "dielectric-dependent r²SCAN hybrid against r²SCAN": {"on_each_member's_sign": {"agree": 5, "disagree": 0}, "on_each_pair's_order": {"agree": 8, "disagree": 0, "too_close_to_tell": 2}, "mean_difference": 0.05, "mean_absolute_difference_as_percent_of_the_mean_size": 6.4, "mean_absolute_difference_in_changes_between_members_as_percent_of_their_mean_size": 28.8}}}]}